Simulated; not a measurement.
{"formula": "LuAgS2", "space_group": "I4_1/amd", "property": "band gap under pressure", "method": {"name": "r²SCAN, from cells of slightly less and more volume with the shape and atoms relaxed, at 0 K", "program": "dft", "known_error": "In our tests of r²SCAN on nine mostly stiff crystals without moments, the gap's dE/d ln V was on average 1.0 eV from the measured one and its dE/dP 7 meV per GPa, though a soft crystal's error per GPa can be many times that."}, "notes": ["The remaining notes are on the crystal's structure and ground state.", "r²SCAN puts Cu's and Ag's filled d levels too high, so such a compound's gap is typically 0.6 to 1.1 eV too narrow, and can close."], "caution": "Some of these results are doubtful; see the notes after them.", "structure": {"origin_choice": 2, "cell": {"a": 5.347, "c": 11.778}, "sites": [["Ag", "4a", 0, 0.75, 0.125], ["Lu", "4b", 0, 0.25, 0.375], ["S", "8e", 0, 0.25, 0.1479]], "relaxed_in": "r²SCAN", "starting_structure": "a calculated one from the Materials Project"}, "values": {"gap_slope_with_pressure_meV_per_GPa": null, "gap_slope_with_log_volume_eV": null, "least_direct_gap_slope_with_log_volume_eV": null, "hydrostatic_bulk_modulus_GPa": 56.8}, "ground_state": {"method": "r²SCAN", "program": "dft", "energy_above_hull_meV_per_atom": 25, "band_gap_eV": 1.18, "magnetic_order": "none"}, "notes_on_the_results": {"notes": ["With 2% less and more volume (steps of 0.02 in ln V), and the shape and atoms relaxed, the pressure changes by +1.22 and −1.05 GPa, which is a bulk modulus of 56.8 GPa. Each 1% of volume changes a by 0.08% and c by 0.83%.", "The r²SCAN gap changes by +40 meV when squeezed and by −21 meV when stretched. Those make no single slope. The squeezed side alone gives a dE/d ln V of −2.02 eV and the stretched side −1.07, and neither counts as a result.", "The least direct gap changes by +12 meV when squeezed and by −105 meV when stretched. Those make no single slope. The squeezed side alone gives a dE/d ln V of −0.61 eV and the stretched side −5.26, and neither counts as a result.", "Its elastic constants didn't settle whether the structure is mechanically stable, and these results are for it with its symmetry kept.", "The remaining notes are on the crystal's structure and ground state.", "The crystal lies 25 meV per atom above another structure of this formula, one built by analogy in space group Pnma."]}, "run_times": {"this_property": ["r²SCAN relaxation in a fixed cell, 7 runs (8 atoms, 245 k-points): from 11 s (1 step) to 28 s (3 steps) on 4 vCPUs (Intel Xeon), summing to 1.9 min.", "r²SCAN single point with band energies, 3 runs (8 atoms, 75 k-points, bands at 41 k-points): 11 to 12 s each on 4 vCPUs (Intel Xeon), summing to 34 s.", "Together these used 10 vCPU-minutes."]}}